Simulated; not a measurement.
{"material": "amorphous Sn₇₁Hf₂₉ oxide", "nominal_atomic_percent": {"Hf": 9.67, "O": 66.67, "Sn": 23.67}, "how_its_cells_were_made": "The learned potential PET-MAD-S 1.6 cooled 6 melts of about 102 atoms (starting temperature 3800 to 4500 K) at 86 to 250 K/ps, with its pressure corrected to DFT's, to 45% of their starting temperature, and then to 300 K in a few ps. VASP, in r²SCAN+rVV10 without spin, then relaxed each glass's atoms and volume at 0 K. Springs kept the hot anions from pairing. So fast a quench leaves more disorder than a real glass has, and the composition may really crystallise or unmix.", "cell": "Number 6 of 6. One cell's values scatter about the glass's.", "atoms_in_the_cell": {"Hf": 10, "O": 68, "Sn": 24}, "structure": {"method": "A learned potential's quench, last relaxed in r²SCAN+rVV10 by our DFT code.", "cubic_cell_side_angstrom": 10.842, "positions_angstrom": {"Hf": [[10.04, 7.11, 9.05], [0.57, 2.3, 6.36], [7.23, 9.88, 9.52], [6.88, 3.29, 2.08], [1.4, 9.57, 7.32], [5.39, 1.62, 10.32], [1.33, 7.86, 4.18], [10.53, 9.86, 10.69], [6.87, 7.27, 7.65], [6.8, 7.1, 0.52]], "O": [[3.22, 8.6, 0.32], [9.99, 7.97, 0.24], [2.63, 0.3, 3.2], [8.68, 2.9, 3.39], [0.49, 9.52, 3.86], [5.83, 6.67, 4.27], [4.05, 2.13, 8.81], [1.99, 3.18, 10.74], [0.26, 8.91, 9.01], [1.29, 7.08, 2.21], [5.78, 7.65, 9.58], [10.45, 9.36, 6.55], [7.33, 9.17, 0.58], [5.27, 7.37, 1.57], [0.33, 0.94, 10.06], [6.24, 4.07, 3.67], [9.28, 3.05, 9.27], [3.04, 6.27, 4.9], [5.7, 9.34, 7.88], [1.52, 2.93, 8.23], [0.88, 6.73, 5.87], [5.29, 10.42, 10.2], [2.71, 10.45, 8.85], [8.32, 6.88, 1.95], [1.12, 10.18, 1.24], [6.61, 1.27, 3.5], [0.52, 1.83, 4.37], [6.73, 5.0, 0.82], [0.89, 6.11, 8.33], [2.52, 8.67, 5.76], [3.25, 8.3, 3.2], [8.73, 3.45, 0.93], [1.46, 0.62, 6.82], [2.91, 5.52, 0.2], [5.07, 3.0, 0.91], [9.7, 7.61, 4.42], [4.77, 7.2, 6.72], [7.61, 9.21, 3.52], [7.51, 8.1, 5.89], [3.4, 1.05, 0.34], [4.99, 9.95, 4.98], [2.72, 8.02, 8.31], [3.92, 2.67, 3.27], [9.45, 1.8, 6.67], [7.13, 2.88, 6.18], [7.08, 1.34, 0.77], [0.08, 2.09, 1.79], [9.39, 0.01, 1.51], [5.08, 10.57, 2.22], [9.16, 6.41, 7.39], [3.95, 5.22, 2.54], [1.74, 4.03, 2.87], [3.24, 4.94, 8.14], [8.18, 5.5, 4.8], [9.34, 0.24, 4.13], [8.29, 8.5, 8.65], [4.51, 1.47, 6.0], [7.58, 0.07, 6.0], [6.65, 3.14, 9.33], [6.64, 0.83, 8.4], [2.26, 3.38, 5.75], [6.71, 5.34, 7.37], [8.87, 0.16, 9.83], [8.13, 6.29, 9.75], [10.52, 4.03, 5.41], [10.68, 5.49, 10.56], [4.58, 4.27, 5.83], [10.2, 5.35, 3.08]], "Sn": [[8.98, 9.45, 5.28], [7.97, 4.39, 10.16], [3.63, 3.15, 7.18], [2.72, 6.54, 6.98], [3.18, 10.23, 1.51], [10.34, 6.45, 1.49], [4.43, 7.99, 4.88], [2.18, 1.44, 9.57], [3.26, 4.35, 4.25], [10.67, 3.46, 3.33], [9.55, 1.75, 0.26], [4.48, 0.86, 3.88], [8.18, 1.69, 4.87], [3.33, 6.93, 1.6], [0.32, 0.37, 2.94], [6.46, 4.76, 5.5], [3.23, 3.65, 1.43], [7.69, 7.21, 3.82], [1.66, 4.8, 9.59], [7.22, 10.55, 2.08], [9.93, 5.9, 5.66], [7.97, 2.27, 7.94], [5.71, 0.01, 6.65], [4.14, 8.95, 9.34]]}}, "density": {"method": "The volume that VASP's r²SCAN+rVV10 gave after the learned potential's quench.", "known_error": "It was 4% from the measured density (root mean square) in 45 oxide glasses and dense films.", "g_per_cm3": 7.45}, "thermal_conductivity": {"method": "Calculated by the harmonic theory of Allen and Feldman, in r²SCAN+rVV10 without spin, by our plane-wave PAW DFT code. That relaxed the cell's atoms again at its volume, to 0.003 eV/Å, and found its force constants by perturbation theory, at 500 eV and Γ. They were interpolated to 4×4×4 wavevectors, with the long-ranged forces of the Born charges. A mode's diffusivity sums its couplings to the others by the heat flux, and we gave that sum's delta function a Gaussian's standard deviation of 1.1 meV, which is four spacings of the lower half of the modes. The modes have Bose–Einstein statistics, and the structure is frozen at every temperature. Anharmonicity, the long free paths of sound waves, any electrons' heat and a film's interfaces are left out.", "known_error": "It usually reads low, and it failed its check on films. For about 55 bulk oxide glasses at room temperature, it gave a median 0.8 of the measured value, and 0.65 to 1.1 for eight in ten. About a quarter of those were measured as diffusivities, which we multiplied by our own heat capacities. For 19 oxide and nitride films the median was 0.8 too, but that range was 0.5 to 1.6, and it predicted the changes between one laboratory's films no better than assuming none. In–Zn and In–Ga–Zn oxides read 0.45 to 0.75, and no oxide of Hf or Zr could be checked. Other temperatures are nearly unchecked, and the cold values can be much lower still, as Si₃N₄'s was at 100 K.", "at_300_k_w_per_m_k": 0.847, "along_x_y_and_z_at_300_k_w_per_m_k": [0.807, 0.865, 0.868], "by_temperature_w_per_m_k": {"100 K": 0.442, "150 K": 0.6, "200 K": 0.712, "250 K": 0.791, "300 K": 0.847, "400 K": 0.916, "500 K": 0.954, "600 K": 0.976}}, "dielectric_response": {"method": "Perturbation theory in r²SCAN+rVV10 by our DFT code, on a shifted 2×2×2 mesh, with the ions' part from the harmonic modes at Γ. One soft mode can dominate that part in a cell.", "known_error": "These weren't themselves checked against measurements. In 356 oxide cells both constants were a median 2% above those of a method in VASP, whose static constant erred by about 25% against measured oxides. That one was 1.6 to 1.8 times too high for five of nine films with much La or Zr, and only 0.4 to 0.6 of the four highest measured constants, those of Nb₂O₅, SrTa₂O₆, LaLuO₃ and a bismuth borate.", "electronic_dielectric_constant": 4.32, "static_dielectric_constant": 17.6, "mean_born_charges_e": {"Hf": 4.96, "O": -2.22, "Sn": 4.22}}, "notes_on_the_results": {"remarks": ["1 of the 6 melts showed Bragg peaks at first, and ended amorphous only when cooled again, faster."]}, "run_times": ["r²SCAN+rVV10 relaxation, perturbation theory with a field and Allen–Feldman sums in our DFT code (102 atoms): 659 s on 16 vCPUs (AMD EPYC)."]}